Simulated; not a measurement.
{"formula": "Ba2GaAlTe5", "space_group": "Cmc2_1", "property": "Bader charges", "method": {"name": "r²SCAN+rVV10, with Bader's analysis of the density", "program": "our DFT code", "known_error": "In our tests on over 100 crystals, our DFT code's and VASP's mean charges of an element differed by 0.01 e in the median, and by about 0.3 e at most, in perchlorates, where our DFT code's match a calculation with all the electrons."}, "notes": ["Sites are numbered by element in the order of the structure's list, and are given only where an element's atoms differ by 0.05 e or more.", "A Bader charge is not an oxidation state: in a salt it's usually smaller, and in an alloy it also counts how the atoms share the space.", "Our own script averages the atoms' charges, and gives any maximum of the density on a bond between two like atoms of a non-metal or metalloid to those atoms.", "The values leave out spin–orbit coupling.", "The remaining notes are on the crystal's structure and ground state.", "Without spin–orbit coupling, a narrow gap in r²SCAN+rVV10 of a compound of Sb, Te, Hg or Tl can be too wide as well as too narrow.", "With spin–orbit coupling a gap in r²SCAN+rVV10 is usually too narrow, so it needn't be nearer the real one than the gap without."], "structure": {"cell": {"a": 4.262, "b": 20.997, "c": 13.635}, "sites": [["Ba", "4a", 0, 0.1175, 0], ["Ba", "4a", 0, 0.1227, 0.389], ["Ga", "4a", 0, 0.4354, 0.2368], ["Al", "4a", 0, 0.2284, 0.6645], ["Te", "4a", 0, 0.0405, 0.628], ["Te", "4a", 0, 0.2831, 0.0305], ["Te", "4a", 0, 0.3129, 0.2971], ["Te", "4a", 0, 0.3511, 0.6939], ["Te", "4a", 0, 0.4947, 0.4033]], "relaxed_in": "r²SCAN+rVV10", "starting_structure": "a calculated one from the Alexandria database"}, "values": {"mean_charges_e": {"Ba": 1.39, "Ga": 0.69, "Al": 1.86, "Te": -1.06}, "charges_of_unlike_sites_e": {"Te1": -0.68, "Te2": -1.3, "Te3": -1.05, "Te4": -1.33, "Te5": -0.98}, "mean_basin_volumes_Å3": {"Ba": 28.2, "Ga": 17.7, "Al": 9.6, "Te": 44.3}}, "ground_state": {"method": "r²SCAN+rVV10", "program": "our DFT code", "energy_above_hull_meV_per_atom": 76, "magnetic_order": "none"}, "run_times": {"this_property": ["Our DFT code, r²SCAN+rVV10 single point with Bader charges (18 atoms, 81 k-points): 15 s on 16 vCPUs (AMD EPYC)."]}}